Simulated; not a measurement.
{"formula": "LuFeO3", "space_group": "Pnma", "property": "magnetocrystalline anisotropy and orbital moments", "method": {"name": "r²SCAN with spin–orbit coupling, in the projected form, by second variation, without the spins' canting", "program": "dft", "known_error": "On insulators with first-row d³ or high-spin d⁵ ions in our tests, it missed the measured anisotropy by up to 0.35 meV per magnetic atom. On eight of those in the DFT code, second variation missed by up to 0.13 meV, which was half of that crystal's measured value, and gave the wrong sign for one with a tiny anisotropy. r²SCAN has no unique form for spins that can tilt. On 60 random magnets with small cells, in the DFT code but with older PAW data and coarser k-meshes, the spin–orbit part in its multicollinear form, which we trust less, differed from the projected form's by a median of 21%, and had the other sign for 6."}, "notes": ["In the calculated order, spins are opposed in all of the Fe–Fe pairs at 3.80 Å and in none at 5.20 Å. The real crystal's pattern can be another.", "Spin–orbit coupling is added to the collinear state by second variation. In r²SCAN the spin moments within atomic spheres are Fe ±3.81 μB. This calculation leaves out the U, so its moments and gap differ from the ground state's. Without spin–orbit coupling, and on a rough k-mesh, the gap is about 1.9 eV.", "The anisotropy is for 0 K, and includes the dipolar energy. We haven't tested the orbital moments against measurements.", "The remaining notes are on the crystal's structure and ground state.", "In our tests on oxides, the gap in r²SCAN with a U missed measured ones by 0.5 eV on average, and was about as often too wide as too narrow.", "r²SCAN+U can choose the wrong magnetic order, or give one to a crystal that really has none."], "structure": {"cell": {"a": 5.553, "b": 7.588, "c": 5.204}, "sites": [["Lu", "4c", 0.0717, 0.25, 0.478], ["Fe", "4a", 0, 0, 0], ["O", "4c", 0.4519, 0.25, 0.6244], ["O", "8d", 0.1933, 0.5633, 0.6896]], "relaxed_in": "r²SCAN+U (U = 2.5 eV on Fe)", "starting_structure": "a measured one from the Crystallography Open Database"}, "values": {"anisotropy_constant_MJ_per_m3": 0.16, "anisotropy_energy_meV_per_magnetic_atom": 0.056, "easy_axis": "c", "hard_axis": "b", "direction_is_clear_of_the_known_error": false, "orbital_moments_μB": {"spins along c": {"Fe": 0.017}, "spins along a": {"Fe": 0.016}}}, "measured": ["The measured direction of the moments is along the 5.2 Å axis (quoted by Bazaliy et al., arXiv:cond-mat/0503060, 2005).", "A measured direction is that of the real order, which may not be the calculated one, and can change with temperature."], "ground_state": {"method": "r²SCAN+U", "program": "dft", "energy_above_hull_meV_per_atom": 0, "magnetic_order": "antiferromagnetic"}, "notes_on_the_results": {"notes": ["The easiest direction comes out as c. Spins along a cost 0.056 meV per magnetic atom more, and along b, the hardest, 0.065. The barrier between the first two is K = 0.164 MJ/m³, to within about 0.002 from the k-points and their smearing. In our tests on insulators semilocal functionals have missed by as much as this K, so which direction is easiest is in some doubt.", "In meV per magnetic atom, the energy along a less that along c is made of +0.049 from spin–orbit coupling in second variation and +0.007 from the dipolar fields between the atoms (without a sample's shape). Half the change in each element's spin–orbit energy is Lu +0.024, Fe +0.027, O −0.003. That splits what two elements cause together equally between them, and would add up to the first part if second order were exact.", "Orbital moments are means over a site's atoms, projected on orthogonalised (Löwdin) atomic orbitals, in second variation, and positive where parallel to the atom's spin.", "The dipolar part is summed over the spin density of the run without spin–orbit coupling. It leaves out each atom's field on itself, taking an atom to be all the points that lie nearest to it. With touching spheres as the atoms, it would be +0.006 meV per magnetic atom, in place of +0.007.", "In its projected form, r²SCAN sees the spin density only along the direction that is being tested, so a tilt of the spins away from that direction has no exchange field. Symmetry lets the spins cant when they lie along some of these directions. The projected form leaves out the energy of that canting, which can exceed the whole anisotropy, and reverse its sign. Second variation in the multicollinear form, which includes canting but can also give an ion a false anisotropy, above all one of spin ½, would make the whole energy along a less that along c +0.112 meV per magnetic atom, in place of +0.056.", "The finest k-mesh has 432 points, with a smearing of 0.05 eV. The directions are compared by their free energies at that smearing. The PAW data and the cutoff, of 594 eV, are the defaults of the DFT code."]}, "run_times": {"this_property": ["r²SCAN single point (20 atoms, 54 k-points, spin-polarised): 61 s on 4 vCPUs (Intel Xeon).", "NumPy and SciPy, dipolar sum over the spin density: 32 s on 4 vCPUs (Intel Xeon).", "r²SCAN single point with force-theorem magnetic anisotropy, continued from the converged state, 2 runs (20 atoms, 54 k-points, 432-point k-mesh for the non-self-consistent bands, spin-polarised): 15 to 17 min each on 4 vCPUs (Intel Xeon).", "Together these used 2.2 vCPU-hours."]}}